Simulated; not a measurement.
{"formula": "Tl2Sr(SeO4)2", "space_group": "R-3m", "property": "band gap", "method": {"name": "HSE06, without phonons or spin–orbit coupling, but for the values that name the coupling", "program": "dft"}, "notes": ["The change that spin–orbit coupling makes to the gap is from HSE06 made self-consistent with it.", "Coordinates of k are in the reciprocal axes of the conventional cell."], "values": {"band_gap_eV": 5.11, "gap_type": "indirect", "valence_top_at": "zone-boundary point k = (0, 0.5, 1)", "conduction_bottom_at": "zone-boundary point k = (0, 0, 1.5)", "least_direct_gap_eV": 5.45, "least_direct_gap_at": "zone-boundary point k = (0, 0, 1.5)", "band_gap_with_spin_orbit_eV": 5.04, "least_direct_gap_with_spin_orbit_eV": 5.32}, "structure": {"cell": {"a": 5.749, "c": 22.287}, "sites": [["Tl", "6c", 0, 0, 0.2017], ["Sr", "3a", 0, 0, 0], ["Se", "6c", 0, 0, 0.3954], ["O", "6c", 0, 0, 0.3216], ["O", "18h", 0.1566, 0.8434, 0.5802]], "relaxed_in": "r²SCAN", "starting_structure": "a calculated one from the Materials Cloud three-dimensional crystals database, as copied in the data set Massive Atomic Diversity"}, "ground_state": {"method": "r²SCAN", "program": "dft", "energy_above_hull_meV_per_atom": 0, "band_gap_eV": 4.24, "band_gap_with_spin_orbit_eV": 4.17, "magnetic_order": "none"}, "notes_on_the_results": {"on_the_method": {"known_error": "In our tests on crystals other than halides to which it gave 4 to 6 eV, HSE06 missed 14 measured band gaps by 0.4 eV on average, nearly always too narrow, and 28 edges of absorption by as much, either way."}}, "run_times": {"this_property": ["HSE06 single point with band energies, 2 runs (13 atoms, 25 k-points): 16 s (bands at 2 k-points) and 17 s (bands at 4 k-points) on 16 vCPUs (AMD EPYC).", "HSE06+SOC single point with band energies (13 atoms, 25 k-points, bands at 2 k-points): 84 s on 16 vCPUs (AMD EPYC).", "Together these used 31 vCPU-minutes."]}}